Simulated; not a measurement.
{"formula": "Ca3Pd3Cu", "space_group": "Cmcm", "property": "plasma frequency and Fermi velocity", "method": {"name": "r²SCAN", "program": "The DFT code and BoltzTraP2 26.3.1", "known_error": "In our tests on 28 metals, its plasma frequencies missed the measured ones by 13% in the median and were mostly too high, most of all in the magnets Fe and FeSn, at 1.7 and 2.6 times the measured."}, "notes": ["BoltzTraP2 interpolated the bands from 949 irreducible k-points. The sums over the Fermi surface are at 300 K, without spin–orbit coupling. The plasma frequency is Drude's, unscreened. All electrons are taken to have one mean free path λ, which isn't calculated. Correlations that make electrons heavier are left out."], "values": {"plasma_frequency_eV": 3.71, "rms_fermi_velocity_1e5_m_per_s": 5.38, "resistivity_times_mean_free_path_1e-16_ohm_m2": 20.1, "lowest_plasma_frequency_eV": 3.62, "highest_plasma_frequency_eV": 3.77, "resistivity_times_mean_free_path_along_best_axis_1e-16_ohm_m2": 19.1, "resistivity_times_mean_free_path_along_worst_axis_1e-16_ohm_m2": 22.5}, "structure": {"cell": {"a": 4.185, "b": 10.375, "c": 13.857}, "sites": [["Ca", "4c", 0, 0.0109, 0.25], ["Ca", "8f", 0, 0.2912, 0.1016], ["Pd", "4c", 0, 0.7206, 0.25], ["Pd", "8f", 0, 0.4226, 0.5861], ["Cu", "4a", 0, 0, 0]], "relaxed_in": "r²SCAN", "starting_structure": "a calculated one from the Alexandria database"}, "ground_state": {"method": "r²SCAN", "program": "dft", "energy_above_hull_meV_per_atom": 11, "magnetic_order": "none"}, "notes_on_the_results": {"notes": ["The plasma frequency is 3.77 eV along a, 3.75 along c and 3.62 along b, with a root mean square of 3.71. On their own k-mesh, these sums have 0.39 states per eV and atom at the Fermi level.", "The resistivity times λ is 19.1 × 10⁻¹⁶ Ω m² along c, 19.1 along a and 22.5 along b, with a harmonic mean of 20.1."]}, "run_times": {"this_property": ["r²SCAN single point with band energies, 8 runs (14 atoms, 160 k-points): from 14 s (bands at 60 k-points) to 1.7 min (bands at 320 k-points) on 16 vCPUs, summing to 6.0 min.", "BoltzTraP2, band interpolation and Boltzmann transport, 4 runs (14 atoms, 7 bands): from 5 s (60 irreducible k-points) to 9 s (949 irreducible k-points) on 4 vCPUs (AMD EPYC), summing to 26 s.", "Together these used 97 vCPU-minutes."]}}